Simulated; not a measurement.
{"formula": "SrLuGe4N7", "space_group": "P6_3mc", "property": "spin–orbit splittings at the band edges", "method": {"name": "r²SCAN with spin–orbit coupling", "program": "dft", "known_error": "In our tests on 11 semiconductors with no atom heavier than tellurium, r²SCAN's split-off energies were typically 5% under the measured ones (in Carrier and Wei, arXiv:cond-mat/0403409), while its gaps are usually too narrow, and its spin splittings have had only one test against measurement (Sakano et al., arXiv:1205.3005)."}, "notes": ["The bands, and so the gap, were made self-consistent with spin–orbit coupling, with no atom moved.", "The remaining notes are on the crystal's structure and ground state.", "The gap in r²SCAN is typically 20 to 30% too narrow, by our tests."], "values": {"r²SCAN_gap_without_the_coupling_eV": 2.11, "r²SCAN_gap_with_the_coupling_eV": 2.11, "valence_top_at": "Γ", "conduction_bottom_at": "Γ", "valence_spin_splitting_meV": 0, "valence_spin_splitting_coefficient_α_eV_Å": "under 0.05", "conduction_spin_splitting_meV": 0, "conduction_spin_splitting_coefficient_α_eV_Å": "under 0.05"}, "structure": {"cell": {"a": 6.211, "c": 10.151}, "sites": [["Sr", "2b", "1/3", "2/3", 0], ["Lu", "2b", "1/3", "2/3", 0.3679], ["Ge", "2a", 0, 0, 0.4409], ["Ge", "6c", 0.1733, 0.8267, 0.6776], ["N", "2a", 0, 0, 0.2491], ["N", "6c", 0.1599, 0.8401, 0.498], ["N", "6c", 0.4957, 0.5043, 0.7354]], "relaxed_in": "r²SCAN", "starting_structure": "a guess, made by putting other elements into another crystal's structure, and relaxing or resizing it with learned potentials"}, "ground_state": {"method": "r²SCAN", "program": "dft", "energy_above_hull_meV_per_atom": 0, "magnetic_order": "none"}, "notes_on_the_results": {"notes": ["Without the coupling, neither edge is a threefold level that lies clear of the other bands, so no split-off energy is given.", "Spins at the valence edge: the band's two branches lie within 1 meV of each other. Near Γ they have no splitting that is linear in k, or one with a coefficient under 0.05 eV Å. The fit gives about 0.012, which is too small to be resolved here.", "Spins at the conduction edge: the band's two branches lie within 1 meV of each other. Near Γ they have no splitting that is linear in k, or one with a coefficient under 0.05 eV Å. The fit gives about 0.033, which is too small to be resolved here."]}, "run_times": {"this_property": ["r²SCAN+SOC single point with band energies (26 atoms, 48 k-points, with a search for the band edges over many further k-points): 2.4 min on 16 vCPUs (Intel Xeon)."]}}